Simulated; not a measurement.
{"formula": "NdB6", "space_group": "Pm-3m", "property": "relaxed structure and ground state", "method": {"name": "r²SCAN", "program": "our DFT code", "in_general": "The crystal is relaxed with density functional theory in our DFT code, a plane-wave PAW code, using r²SCAN, a meta-GGA functional, with spin. DFT starts from a learned potential's guess (PET-MAD or PET-OMat) where that lies near the starting structure, and from the starting structure too where the guess goes far. A few collinear magnetic orders are tried wherever a moment survives, and the relaxation keeps the starting symmetry unless such an order lowers it. All this is at 0 K, for perfectly ordered crystals, without zero-point energy, spin–orbit coupling, a Hubbard U or long-range dispersion forces.", "caveats": ["Holding 4f in the core leaves false steps in formation energy. Beyond La's own error against measurement, our sesquioxides in plain r²SCAN are bound too weakly by 0.4 eV for each Pr, 0.25 for Nd and 0.1 for Sm, and too strongly by up to 0.1 for Tb to Er and 0.2 for Tm.", "The steps are smaller in alloys. The energy above competing phases mostly cancels these steps. A frozen 4f shell overstates the lanthanides' contraction. In our r²SCAN tests against measured cells, insulators' volumes were typically 2% too large with Pr or Nd and 1 to 2% too small with Dy to Tm, against 0.5% too large with Y, La or Lu.", "Our PAW files hold the 4f electrons of Nd in the core, as those of a trivalent ion, so its 4f moments and levels are left out unless a method treats that shell by name."]}, "notes": ["Nd is calculated as trivalent, with its 4f electrons held in the core, so their moment and levels are left out. Its PAW file is pslibrary's, regenerated by Quantum ESPRESSO 7.5's atomic code with an added f projector that was set by agreement with VASP.", "Holding 4f in the core leaves false steps in formation energy. Beyond La's own error against measurement, our sesquioxides in plain r²SCAN are bound too weakly by 0.4 eV for each Pr, 0.25 for Nd and 0.1 for Sm, and too strongly by up to 0.1 for Tb to Er and 0.2 for Tm. Gd's and Lu's, with 4f in the valence, are 0.15 and 0.2 too weak on that scale. The steps are smaller in alloys. The energy above competing phases mostly cancels these steps. A frozen 4f shell overstates the lanthanides' contraction. In our r²SCAN tests against measured cells, insulators' volumes were typically 2% too large with Pr or Nd and 1 to 2% too small with Dy to Tm, against 0.5% too large with Y, La or Lu."], "structure": {"cell": {"a": 4.129}, "sites": [["Nd", "1a", 0, 0, 0], ["B", "6f", 0.1998, 0.5, 0.5]], "relaxed_in": "r²SCAN", "starting_structure": "a measured one from the Crystallography Open Database", "before_relaxation": {"space_group": "Pm-3m", "cell": {"a": 4.128}, "sites": [["Nd", "1a", 0, 0, 0], ["B", "6f", 0.207, 0.5, 0.5]]}}, "values": {"volume_Å3_per_atom": 10.06, "density_g_per_cm3": 4.93, "formation_energy_eV_per_atom": -0.544, "band_gap_eV": 0.0, "magnetic_order_without_4f_moments": "none"}, "measured": ["Measured at an unlisted temperature: a = 4.128 Å (Blum and Bertaut, Acta Crystallographica 7, 81, 1954; COD 2311004). The relaxed volume is 0.1% larger. In the measured cell, the relaxed fractional coordinates put every atom within 0.03 Å of its measured place."], "notes_on_the_results": {"notes": ["Relaxed NdB₆: space group Pm-3m, 7 atoms in the primitive cell, 10.06 Å³ per atom, 4.93 g/cm³", "Neighbours: Nd has 24 B at 3.03 Å. B has 5 B (1 at 1.65 and 4 at 1.75 Å) and 4 Nd at 3.03 Å.", "Formation energy: −0.544 eV per atom, from double hcp Nd (space group P6_3/mmc) and α-rhombohedral B (space group R-3m).", "Magnetism: no moments survive from a start with parallel spins. Nd's 4f moment is left out, since its 4f electrons are held in the core.", "Band gap (r²SCAN): none, so it is a metal. The density of states at the Fermi level, averaged over about 0.1 eV, is 0.10 per eV per atom."]}, "run_times": {"this_calculation": ["Our DFT code, r²SCAN single point, 4 runs (7 atoms): from 3 s (500 k-points, light settings) to 7 s (500 k-points, spin-polarised, light settings) on 4 vCPUs (Intel Xeon), summing to 23 s.", "Our DFT code, r²SCAN relaxation (7 atoms, 9×9×9 k-mesh, 5 steps): 18 s on 4 vCPUs (Intel Xeon).", "Our DFT code, r²SCAN single point with band energies (7 atoms, 686 k-points, bands at 118 k-points): 8 s on 4 vCPUs (Intel Xeon).", "Together these used 3.3 vCPU-minutes."]}}